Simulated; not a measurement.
{"formula": "Ba3(PO4)2", "space_group": "R-3m", "property": "point defect", "of": {"defect": "F on O's site", "site": ["O", "6c", 0, 0, 0.3345]}, "method": {"name": "DD-RSH-CAM supercell at one k-point, with the atoms held where r²SCAN left them after a search in PBEsol, and corrected for its size", "program": "VASP 6.6.1, with our DFT code for the band gap and the permittivities, and pydefect 0.10.1 for the correction", "known_error": "Seventeen donors' levels were 0.19 eV from measured ones on average, but the six deeper than 0.1 eV were 0.4 off and the worst 1.7."}, "notes": ["Charges from +1 to −1 were calculated, in a supercell of 52 atoms whose images lie 9.6 Å apart. There, at one mean-value k-point, away from Γ, VASP relaxed twelve defect structures with PBEsol, and then, with r²SCAN, the best at each charge that the defect held. A relaxation stops, often at its first step in the second functional, once it is predicted to gain under 4 meV more in the first or 8 meV in the second, and that gain is counted. One that runs out of steps may have up to 50 meV left. The size correction (after Kumagai and Oba) uses a static permittivity of 9.8 to 15.7 by axis. Of two sites it is on the one that is lowest at a charge of +1, by 0.33 eV in PBEsol. Its other charges were started only there, and on another site its levels may differ.", "Only the nearest neighbours are listed, so longer bonds may be left out.", "In our tests on nine oxides of Zn, Cd or main-group metals, DD-RSH-CAM's gap was always wider than the measured one, by 0.7 eV on average. So this gap may be too wide, and levels may lie nearer one edge or both than is given.", "The remaining notes are on the crystal's structure and ground state.", "The gap in r²SCAN is typically 20 to 30% too narrow, by our tests."], "caution": "Some of these results are doubtful; see the notes after them.", "structure": {"cell": {"a": 5.613, "c": 21.063}, "sites": [["Ba", "3a", 0, 0, 0], ["Ba", "6c", 0, 0, 0.2088], ["P", "6c", 0, 0, 0.4075], ["O", "6c", 0, 0, 0.3345], ["O", "18h", 0.1501, 0.8499, 0.5674]], "relaxed_in": "r²SCAN", "starting_structure": "a measured one from the Crystallography Open Database"}, "values": {"host_band_gap_eV": 9.05, "stable_charges": [1, -1], "transition_levels": [{"charges": "+1/-1", "above_valence_band_eV": 6.33, "below_conduction_band_eV": 2.72}]}, "ground_state": {"method": "r²SCAN", "program": "our DFT code", "energy_above_hull_meV_per_atom": 0, "magnetic_order": "none"}, "notes_on_the_results": {"notes": ["VASP then ran DD-RSH-CAM on three of the defect's structures and on the perfect cell, with the atoms held. Those are the states that were stable in r²SCAN or might become so, and the hybrid hasn't tested any other charge. The valence-band top is the perfect cell's highest level, moved by r²SCAN's step from its k-point to the true top, and the gap of 9.1 eV is DD-RSH-CAM's by our DFT code. DD-RSH-CAM's share of exact exchange falls from 100% at short range to 32% at long range, which is the inverse of the crystal's electronic permittivity, and is half way between at 0.3 Å.", "As the Fermi level rises through the gap, the defect's charge goes from +1 to −1. (+1/−1) lies 6.33 eV above the valence-band top and 2.72 eV below the conduction-band bottom. It takes more than one electron at once (negative U), and there the charge 0 lies 0.78 eV higher.", "Counting from the valence-band top, the study from r²SCAN's energies, in HSE06's gap of 7.0 eV, has (+1/−1) at 4.71 eV. That puts (+1/−1) 2.29 eV below HSE06's conduction-band bottom.", "At a charge of +1, it has 1 P at 1.63 Å, where O had 1 P at 1.54 Å. At a charge of −1, it has 3 Ba at 2.43 to 2.75 Å, 2 P at 2.55 to 2.62 Å and 3 O at 2.58 to 2.65 Å, where O had 1 P at 1.54 Å, and lies 1.2 Å off the site.", "At a charge of +1, DD-RSH-CAM leaves a force of 1.2 eV/Å, net of any in the perfect cell, on an atom, so that state might gain up to some tenths of an eV by relaxing."]}, "run_times": {"this_property": ["Our DFT code, r²SCAN DFPT permittivity and Born charges with their ground state (13 atoms, 4×4×4 k-mesh, further k-points of its own for the field's response): 9 s on 16 vCPUs (AMD EPYC).", "Our DFT code, RPA@r²SCAN dielectric matrix at one q-point with its ground state (13 atoms, 4 k-points, 799 empty bands, 150 eV screening cutoff): 12 s on 16 vCPUs (AMD EPYC).", "Our DFT code, DD-RSH-CAM single point (13 atoms, 36 k-points): 22 s on 16 vCPUs (AMD EPYC).", "Our DFT code, DD-RSH-CAM's screened stand-in single point with band energies (13 atoms, 36 k-points, bands at 4 k-points): 52 s on 16 vCPUs (AMD EPYC).", "Our DFT code, r²SCAN single point (13 atoms, 4×4×4 k-mesh): 9 s on 4 vCPUs (AMD EPYC).", "Our DFT code, HSE06 single point with band energies (13 atoms, 36 k-points, bands at 4 k-points): 43 s on 16 vCPUs (AMD EPYC).", "Our DFT code, r²SCAN single point with band energies (13 atoms, 108 k-points, bands at 4 k-points): 7 s on 4 vCPUs (AMD EPYC).", "Our DFT code, r²SCAN DFPT Γ-point phonons, permittivity and Born charges with their ground state (13 atoms, 4×4×4 k-mesh, further k-points of its own for the field's response): 19 s on 16 vCPUs (AMD EPYC).", "pydefect, finite-size charge corrections, 13 runs: 2 to 3 s each on 4 vCPUs, summing to 29 s.", "Its runs, timed or not, include those on the perfect crystal, and the semilocal search for the defect's structures."]}}